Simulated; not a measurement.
{"formula": "SrY2S4", "space_group": "Pnma", "property": "electric field gradients and quadrupole couplings", "method": {"name": "r²SCAN", "program": "dft", "known_error": "In our tests on 74 crystals, 83 quadrupole couplings of various elements lay typically 10% from the measured ones, and within 25% four times in five, though small ones can be far off."}, "notes": ["The gradients are for atoms at rest. Vzz is the tensor's principal value of largest size. A coupling is the size of eQVzz/h, for the isotope's tabulated quadrupole moment Q (Stone, IAEA, INDC(NDS)-0833, 2021). A site's number counts its element's sites in the structure's order.", "The remaining notes are on the crystal's structure and ground state.", "The gap in r²SCAN is typically 20 to 30% too narrow, by our tests."], "caution": "Some of these results are doubtful; see the notes after them.", "values": {"sites": {"Sr": {"Vzz_1e21_V_per_m2": -0.147, "asymmetry": 0.43, "isotope": "87Sr", "quadrupole_coupling_size_MHz": 1.09, "highest_NQR_line_MHz": 0.178}, "Y1": {"Vzz_1e21_V_per_m2": 3.26, "asymmetry": 0.95}, "Y2": {"Vzz_1e21_V_per_m2": -1.12, "asymmetry": 0.84}, "S1": {"Vzz_1e21_V_per_m2": -1.86, "asymmetry": 0.65, "Vzz_axis": "at 25° to its shortest bond (to Y)", "isotope": "33S", "quadrupole_coupling_size_MHz": 3.13, "highest_NQR_line_MHz": 1.67}, "S2": {"Vzz_1e21_V_per_m2": -1.61, "asymmetry": 0.15, "Vzz_axis": "towards a neighbouring Y", "isotope": "33S", "quadrupole_coupling_size_MHz": 2.7, "highest_NQR_line_MHz": 1.35}, "S3": {"Vzz_1e21_V_per_m2": -1.21, "asymmetry": 0.13, "Vzz_axis": "towards a neighbouring Y", "isotope": "33S", "quadrupole_coupling_size_MHz": 2.03, "highest_NQR_line_MHz": 1.02}, "S4": {"Vzz_1e21_V_per_m2": -2.13, "asymmetry": 0.48, "Vzz_axis": "along b", "isotope": "33S", "quadrupole_coupling_size_MHz": 3.58, "highest_NQR_line_MHz": 1.86}}}, "structure": {"cell": {"a": 12.039, "b": 3.992, "c": 14.347}, "sites": [["Sr", "4c", 0.2419, 0.25, 0.162], ["Y", "4c", 0.0666, 0.25, 0.3894], ["Y", "4c", 0.0817, 0.25, 0.8994], ["S", "4c", 0.0866, 0.25, 0.578], ["S", "4c", 0.2933, 0.25, 0.8257], ["S", "4c", 0.3707, 0.25, 0.5275], ["S", "4c", 0.4763, 0.25, 0.2842]], "relaxed_in": "r²SCAN", "starting_structure": "a calculated one from the Materials Project"}, "ground_state": {"method": "r²SCAN", "program": "dft", "energy_above_hull_meV_per_atom": 0, "magnetic_order": "none"}, "notes_on_the_results": {"notes": ["By Löwdin's projections, S1's p orbital along the axis of Vzz holds 1.63 electrons, and the two across it 1.60 each on average; S2's p orbital along the axis of Vzz holds 1.63 electrons, and the two across it 1.62 each on average; S4's p orbital along the axis of Vzz holds 1.64 electrons, and the two across it 1.60 each on average. These counts move charge from anions to cations, so they compare only between sites with like neighbours, and to about 0.03 electron. In our tests an imbalance of under 0.2 electron followed the gradient poorly.", "Where the asymmetry is near 1, Vzz's sign and axis say little."]}, "run_times": {"this_property": ["r²SCAN single point with electric field gradients (28 atoms, 56 k-points): 19 s on 16 vCPUs (AMD EPYC).", "r²SCAN single point (28 atoms, 56 k-points): 21 s on 16 vCPUs (AMD EPYC).", "Together these used 11 vCPU-minutes."]}}